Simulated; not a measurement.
{"formula": "C3H5N9", "space_group": "P-1", "property": "orbital make-up of the electronic states", "method": {"name": "r²SCAN+rVV10, with Löwdin's projections of the states", "program": "our DFT code", "known_error": "In our tests on 61 crystals, our DFT code and VASP agreed within 0.05 eV on a centre and 1 point on a share nine times in ten, but another choice of orbitals often changes a share by 10 to 60% of itself, and typically moves a centre by 0.1 eV, or by 0.3 for an early metal's d and 0.7 for a metal's p."}, "notes": ["Our DFT code projects the states on free atoms' orbitals, made orthogonal by Löwdin's method, and our own script averages over energy, so counts and shares are approximate.", "A shell's centre is the mean energy of the middle 80% of its filled states, over all its element's atoms, and its marks are the means around their 10% and 90% points. Its count includes its share of the bonds, so a formally empty shell has one too.", "Energies are from the valence-band top, and states are counted down to −12 eV. A shell may have gaps between its marks, so its centre is a mean and needn't be a level. Weight in a distant band can pull a mark far out, and the centre too.", "The shares of the highest filled and the lowest empty state are means over any states that are degenerate with them. Those within 0.3 eV can differ, since a flatter band nearby can outweigh that state.", "The rest of the states lies in shells that aren't named, such as most elements' outer s, or in no orbital, as between the atoms.", "The remaining notes are on the crystal's structure and ground state.", "In a crystal of molecules, the gap in r²SCAN+rVV10 was typically 35 to 45% narrower than by G₀W₀ in our tests."], "caution": "Some of these results are doubtful; see the notes after them.", "values": {"filled_shells": {"C 2p": {"electrons_per_atom": 2.4, "centre_eV": -6.52, "lower_mark_eV": -11.0, "upper_mark_eV": -2.3}, "H 1s": {"electrons_per_atom": 0.5, "centre_eV": -7.23, "lower_mark_eV": -10.3, "upper_mark_eV": -3.8}, "N 2p": {"electrons_per_atom": 3.3, "centre_eV": -4.92, "lower_mark_eV": -10.7, "upper_mark_eV": -1.4}}, "shares_within_0.3_eV_of_the_valence_band_top_percent": {"N 2p": 95, "C 2p": 3, "the rest": 1}, "shares_within_0.3_eV_of_the_conduction_band_bottom_percent": {"N 2p": 82, "C 2p": 10, "H 1s": 2, "the rest": 5}, "shares_of_the_highest_filled_state_percent": {"N 2p": 96, "C 2p": 2, "H 1s": 1, "the rest": 1}, "shares_of_the_lowest_empty_state_percent": {"N 2p": 79, "C 2p": 12, "H 1s": 3, "the rest": 6}}, "structure": {"cell": {"a": 4.883, "b": 5.846, "c": 11.755, "alpha": 99.2, "beta": 88.46, "gamma": 104.51}, "sites": [["C", "2i", 0.0083, 0.1161, 0.1599], ["C", "2i", 0.176, 0.9598, 0.3848], ["C", "2i", 0.1888, 0.0065, 0.7568], ["H", "2i", 0.2431, 0.7107, 0.9298], ["H", "2i", 0.2112, 0.3185, 0.3966], ["H", "2i", 0.2751, 0.8757, 0.6996], ["H", "2i", 0.3666, 0.1393, 0.8015], ["H", "2i", 0.4503, 0.2292, 0.483], ["N", "2i", 0.0437, 0.1293, 0.6908], ["N", "2i", 0.0525, 0.75, 0.9135], ["N", "2i", 0.0807, 0.5767, 0.3547], ["N", "2i", 0.0979, 0.3723, 0.7084], ["N", "2i", 0.1823, 0.3377, 0.0305], ["N", "2i", 0.2559, 0.7737, 0.4136], ["N", "2i", 0.2786, 0.1177, 0.1497], ["N", "2i", 0.2894, 0.1895, 0.4233], ["N", "2i", 0.3783, 0.2565, 0.0694]], "relaxed_in": "r²SCAN+rVV10", "starting_structure": "a measured one from the Crystallography Open Database"}, "ground_state": {"method": "r²SCAN+rVV10", "program": "our DFT code", "energy_above_hull_meV_per_atom": 284, "magnetic_order": "none"}, "notes_on_the_results": {"notes": ["What a shell has below the lowest energy that is counted, as in the 2s bands of N, O and F, is left out, so its count can be short. That limit may run through a band here, so the marks and centres of C 2p, H 1s and N 2p may depend on it."]}, "run_times": {"this_property": ["Our DFT code, r²SCAN+rVV10 single point with density of states (34 atoms, 90 k-points, 600-point k-mesh for the density of states): 46 s on 16 vCPUs (AMD EPYC)."]}}